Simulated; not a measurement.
{"formula": "Ti3Rh2Cu", "space_group": "Cmmm", "property": "relaxed structure and formation energy", "method": {"name": "r²SCAN", "program": "dft", "known_error": "On alloys and other crystals with few anions or none in our tests, it missed measured formation enthalpies by 0.05 eV per atom and volumes by 1.5% on average. Its competing phases and elements may have used any of our builds. Put on one zero, their energies agreed within 0.13 meV per atom in nine of ten, but about one magnetic run in fifty ended in another state."}, "notes": ["The hull is built from a list of measured and predicted phases of these elements, in the same method. Most of those were relaxed by a learned potential and then loosely by DFT, which in a few left the potential's cell as it was.", "In our tests the cohesive energies of 22 transition metals missed by 0.4 eV per atom on average, and a compound carries its elements' errors in proportion.", "The states at the Fermi level are averaged over about 0.1 eV.", "A label such as Ti1 counts that element's sites, in the structure's order.", "The formation energy is relative to ω-Ti (lower in r²SCAN than its usual form), fcc Rh and fcc Cu.", "Our list of phases has no other structure of this formula, so none was compared."], "values": {"formation_energy_eV_per_atom": -0.566, "energy_above_hull_meV_per_atom": 42, "cohesive_energy_eV_per_atom": 5.37, "band_gap_eV": 0.0, "states_at_fermi_level_per_eV_per_atom": 0.72, "unenhanced_sommerfeld_coefficient_mJ_per_K2_per_mol_of_atoms": 1.69, "density_g_per_cm3": 7.84, "volume_Å3_per_atom": 14.57, "magnetic_order": "none", "dimensions_of_bonding": 3, "is_polar": false, "nearest_neighbours_Å": {"Ti–Cu": 2.64, "Ti–Rh": 2.66}, "neighbours": {"Ti1": "4 Cu at 2.66 Å, 4 Rh at 2.69 Å and 6 Ti (2 at 3.03 and 4 at 3.07 Å)", "Ti2": "2 Cu at 2.64 Å, 6 Rh (4 at 2.66 and 2 at 2.69 Å) and 6 Ti (2 at 3.03, 2 at 3.07 and 2 at 3.17 Å)", "Rh": "8 Ti (4 at 2.66 and 4 at 2.69 Å), 4 Rh (2 at 3.03 and 2 at 3.07 Å) and 2 Cu at 3.12 Å", "Cu": "8 Ti (4 at 2.64 and 4 at 2.66 Å), 2 Cu at 3.03 Å and 4 Rh at 3.12 Å"}, "lowest_mixture_of_other_formulas": [{"formula": "TiRh", "space_group": "Cmcm", "share_of_atoms": 0.417, "formation_energy_eV_per_atom": -0.814, "structure_is_by_analogy": true}, {"formula": "Ti2Rh", "space_group": "I4/mmm", "share_of_atoms": 0.375, "formation_energy_eV_per_atom": -0.667, "structure_is_from": "the Materials Project"}, {"formula": "TiCu4", "space_group": "Pnma", "share_of_atoms": 0.208, "formation_energy_eV_per_atom": -0.091, "structure_is_from": "the Materials Project"}], "energy_above_that_mixture_meV_per_atom": 42}, "structure": {"cell": {"a": 4.368, "b": 13.214, "c": 3.029}, "sites": [["Ti", "2a", 0, 0, 0], ["Ti", "4i", 0, 0.3367, 0], ["Rh", "4j", 0, 0.1686, 0.5], ["Cu", "2c", 0.5, 0, 0.5]], "relaxed_in": "r²SCAN", "before_relaxation": {"source": "a calculated one from the Alexandria database", "space_group": "Cmmm", "cell": {"a": 4.186, "b": 12.709, "c": 3.353}, "sites": [["Ti", "2a", 0, 0, 0], ["Ti", "4i", 0, 0.3347, 0], ["Rh", "4j", 0, 0.1645, 0.5], ["Cu", "2c", 0.5, 0, 0.5]]}}, "notes_on_the_results": {"notes": ["DFT reaches this structure both by itself and after a learned potential has taken the relaxation's first steps. No distortion of lower symmetry was looked for, except any that an order of spins or orbitals brings, so the crystal may be unstable against one.", "No lower state came from starting with parallel or opposed spins."]}, "run_times": {"relaxation_and_ground_state": ["The learned potential PET-MAD, first guess at the structure, which DFT may not use (6 atoms): 14 s on 4 vCPUs (AMD EPYC).", "r²SCAN single point, 10 runs: from 7 s (6 atoms, 96 k-points, spin-polarised) to 34 s (12 atoms, 180 k-points, spin-polarised, light settings) on 4 vCPUs, summing to 2.7 min.", "r²SCAN single point, 2 runs (12 atoms, 192 k-points, spin-polarised, light settings): 11 to 13 s each on 16 vCPUs (AMD EPYC).", "r²SCAN relaxation, 4 runs (6 atoms): from 15 s (432 k-points, 6 steps) to 31 s (432 k-points, 9 steps) on 4 vCPUs, summing to 77 s.", "r²SCAN relaxation (6 atoms, 1,080 k-points, 7 steps): 14 s on 16 vCPUs (AMD EPYC).", "r²SCAN single point with band energies (6 atoms, 486 k-points, bands at 406 k-points): 11 s on 16 vCPUs (AMD EPYC).", "Together these used 30 vCPU-minutes."]}}